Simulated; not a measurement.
{"formula": "BaFe4O7", "space_group": "P6_3/m", "property": "electronic permittivity and Born charges", "method": {"name": "HSE06 perturbation theory, with the ions held, on the structure from r²SCAN+U (U = 2.5 eV on Fe), in its magnetic order", "program": "dft", "known_error": "In our tests of HSE06 on 15 magnetic insulators, beside four in which it gave no value or didn't finish, the electronic permittivity was typically 6% from the measured one, and no crystal's mean error was much over 10%, except in two compounds of Eu, whose values were 20 and 51% too high."}, "notes": ["The indices and the reflectance, at normal incidence, hold well below the gap and above the vibrations, and the polarisability is by Clausius and Mossotti's relation. A single permittivity is a mean over directions, and the single index and the reflectance follow from the mean electronic permittivity. The principal indices are listed lowest first, and the birefringence is their spread.", "Tensors have x along a and y in the plane of a and b, and a Born tensor is that of the atom at its site's listed position, with a row for each direction of the field. An element's sites are numbered in the structure's order.", "The structure's stability wasn't tested in HSE06.", "The remaining notes are on the crystal's structure and ground state.", "In our tests on oxides, the gap in r²SCAN with a U missed measured ones by 0.5 eV on average, and was about as often too wide as too narrow.", "r²SCAN+U can choose the wrong magnetic order, or give one to a crystal that really has none."], "values": {"electronic_permittivity": 4.64, "refractive_index": 2.15, "principal_refractive_indices": [2.132, 2.164, 2.164], "birefringence": 0.032, "reflectance_below_the_gap": 0.134, "electronic_polarisability_Å3_per_formula_unit": 20.9, "electronic_permittivity_tensor": [[4.68, 0, 0], [0, 4.68, 0], [0, 0, 4.55]], "born_charges_e": [{"site": "Ba", "mean": 2.76, "tensor": [[2.39, 0.02, 0], [-0.02, 2.39, 0], [0, 0, 3.49]]}, {"site": "Fe1", "mean": 3.12, "tensor": [[3.05, -0.01, 0], [0.01, 3.05, 0], [0, 0, 3.28]]}, {"site": "Fe2", "mean": 3.77, "tensor": [[4.26, 0.01, 0], [-0.01, 4.26, 0], [0, 0, 2.81]]}, {"site": "O1", "mean": -2.32, "tensor": [[-1.35, 0.01, 0], [-0.01, -1.35, 0], [0, 0, -4.27]]}, {"site": "O2", "mean": -2.37, "tensor": [[-2.49, 0.17, -0.51], [0.17, -2.72, 0.53], [-0.51, 0.51, -1.9]]}]}, "structure": {"cell": {"a": 5.163, "c": 13.835}, "sites": [["Ba", "2c", "1/3", "2/3", 0.25], ["Fe", "4e", 0, 0, 0.1156], ["Fe", "4f", "1/3", "2/3", 0.5083], ["O", "2a", 0, 0, 0.25], ["O", "12i", 0.0093, 0.3556, 0.0818]], "relaxed_in": "r²SCAN+U (U = 2.5 eV on Fe)", "starting_structure": "a measured one from the Crystallography Open Database"}, "ground_state": {"method": "r²SCAN+U", "program": "dft", "energy_above_hull_meV_per_atom": 0, "magnetic_order": "antiferromagnetic"}, "run_times": {"this_property": ["HSE06 single point (24 atoms, 32 k-points, spin-polarised): 82 s on 16 vCPUs (Intel Xeon).", "HSE06 DFPT permittivity and Born charges with their ground state (24 atoms, 32 k-points, spin-polarised): 15 min on 32 vCPUs (AMD EPYC).", "Together these used 8.3 vCPU-hours."]}}